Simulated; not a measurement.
{"formula": "CaCO3", "space_group": "R-3c", "property": "Seebeck coefficient against doping and temperature", "of": {"carriers": "holes"}, "method": {"name": "Boltzmann equation at a constant relaxation time, on HSE06's bands with spin–orbit coupling, as our own script fitted them to its levels and r²SCAN's", "program": "The DFT code and BoltzTraP2 26.3.1"}, "notes": ["BoltzTraP2 interpolated the bands from 155 k-points that symmetry leaves distinct, and misses further points near the edges by about 2 meV.", "Each mass is that of one parabolic band with as many holes and the same conductivity or Seebeck coefficient.", "The values without an axis are for grains of all orientations side by side.", "While one sign of carrier conducts, the coefficient depends on how the relaxation time changes with energy, and not on its length. The second set of values has scattering in proportion to the density of states, which in doped crystals missed measurements by more, nearly always falling short, and sometimes had the wrong sign.", "Doping only moves the Fermi level in the static crystal's bands, which is crude at 10²¹ per cm³. Phonon drag and polarons are left out, and whether the crystal can be so doped or so heated isn't calculated.", "The remaining notes are on the crystal's structure and ground state.", "The gap in r²SCAN is typically 20 to 30% too narrow, by our tests."], "caution": "Some of these results are doubtful; see the notes after them.", "structure": {"cell": {"a": 5.004, "c": 16.967}, "sites": [["Ca", "6b", 0, 0, 0], ["C", "6a", 0, 0, 0.25], ["O", "18e", 0.2571, 0, 0.25]], "relaxed_in": "r²SCAN", "starting_structure": "a measured one from the Crystallography Open Database"}, "values": {"net_doping_per_cm3": [1e+18, 1e+19, 1e+20, 1e+21], "seebeck_coefficient_microvolt_per_K": {"300 K": [763, 565, 367, 178], "600 K": [832, 633, 435, 238], "900 K": [861, 663, 464, 266]}, "seebeck_coefficient_with_scattering_by_density_of_states_microvolt_per_K": {"300 K": [707, 509, 312, 133], "600 K": [797, 599, 401, 209], "900 K": [846, 648, 450, 254]}, "seebeck_coefficient_by_axis_microvolt_per_K": {"a": {"300 K": [766, 568, 370, 181], "600 K": [835, 637, 439, 242], "900 K": [864, 665, 467, 268]}, "c": {"300 K": [745, 546, 349, 157], "600 K": [807, 608, 410, 212], "900 K": [841, 642, 444, 246]}}, "conductivity_over_relaxation_time_1e18_per_ohm_m_s": {"300 K": [0.0083, 0.083, 0.83, 7.7], "600 K": [0.0063, 0.063, 0.62, 6.0], "900 K": [0.005, 0.05, 0.49, 4.8]}, "conductivity_over_relaxation_time_by_axis_1e18_per_ohm_m_s": {"a": {"300 K": [0.011, 0.11, 1.1, 10], "600 K": [0.0083, 0.083, 0.82, 7.9], "900 K": [0.0066, 0.066, 0.66, 6.4]}, "c": {"300 K": [0.0036, 0.036, 0.36, 3.2], "600 K": [0.0023, 0.023, 0.22, 2.1], "900 K": [0.0016, 0.016, 0.16, 1.5]}}, "fermi_level_below_the_valence_band_top_eV": {"300 K": [-0.17, -0.11, -0.05, 0.02], "600 K": [-0.39, -0.28, -0.16, -0.03], "900 K": [-0.64, -0.46, -0.28, -0.1]}, "conductivity_mass_in_electron_masses": {"300 K": [3.4, 3.4, 3.4, 3.6], "600 K": [4.5, 4.5, 4.5, 4.7], "900 K": [5.7, 5.7, 5.7, 5.9]}, "seebeck_mass_in_electron_masses": {"300 K": [8.1, 8.1, 8.1, 7.9], "600 K": [6.9, 6.9, 6.8, 6.6], "900 K": [5.7, 5.7, 5.7, 5.5]}, "highest_power_factor_over_relaxation_time_1e10_W_per_m_K2_s": {"300 K": 24, "600 K": 34, "900 K": 34}, "doping_at_that_power_factor_per_cm3": {"300 K": 1e+21, "600 K": 1e+21, "900 K": 1e+21}, "seebeck_coefficient_at_that_power_factor_microvolt_per_K": {"300 K": 178, "600 K": 238, "900 K": 266}, "gap_of_these_bands_eV": 7.13}, "ground_state": {"method": "r²SCAN", "program": "dft", "energy_above_hull_meV_per_atom": 0, "magnetic_order": "none"}, "notes_on_the_results": {"notes": ["The bands are r²SCAN's, corrected by a fit to HSE06's own levels at 55 k-points. Near the edges the fit misses a point that is left out of it by about 4 meV, on average.", "The bands have a gap of 7.13 eV, against a gap of 5.80 eV in r²SCAN with spin–orbit coupling.", "Within 0.3 eV of their top, the valence bands have maxima at the zone-boundary point k = (0, 0.5, 1) (3 valleys). Here k is in the reciprocal axes of the conventional cell. Valleys with a barrier of under 15 meV between them count as one.", "The highest power factor is sought among the dopings of 10¹⁷ to 10²¹ per cm³ that give the coefficient the carriers' own sign, and leave the Fermi level within 0.5 eV of the gap. At 300, 600 and 900 K it is still rising at one of those limits."], "on_the_method": {"known_error": "In our only tests with gaps over 1 eV in r²SCAN, on three oxides and TiCoSb, whose gaps reach 2.2 eV, it fell short of all 14 measured coefficients, typically by a third."}}, "run_times": {"this_property": ["r²SCAN+SOC single point with band energies, 2 runs (10 atoms, 108 k-points): 11 s (bands at 40 k-points) and 15 s (bands at 155 k-points) on 16 vCPUs (AMD EPYC).", "r²SCAN+SOC single point with band energies, 3 runs (10 atoms, 108 k-points): from 10 s to 14 s (both of those: bands at 10 k-points) on 4 vCPUs (AMD EPYC), summing to 34 s.", "Gaussian-process model of a hybrid's correction to the bands, 3 runs: 1 s each on 4 vCPUs (AMD EPYC), summing to 3 s.", "HSE06+SOC single point with band energies, 2 runs (10 atoms, 50 k-points, light settings): 44 s (bands at 20 k-points) and 59 s (bands at 25 k-points) on 16 vCPUs (AMD EPYC).", "BoltzTraP2, band interpolation and Boltzmann transport (10 atoms, 8 bands, 155 irreducible k-points): 7 s on 4 vCPUs (AMD EPYC).", "BoltzTraP2, band interpolation and search for valleys (10 atoms, 8 bands, 155 irreducible k-points): 3 s on 4 vCPUs (AMD EPYC).", "Together these used 38 vCPU-minutes."]}}